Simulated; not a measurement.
{"formula": "Ca2WO5", "space_group": "P2_1/c", "property": "band gap", "method": {"name": "HSE06, without phonons or spin–orbit coupling, but for the values that name the coupling", "program": "dft"}, "notes": ["The change that spin–orbit coupling makes to the gap is from HSE06 made self-consistent with it."], "caution": "The crystal's structure or ground state is in some doubt; see the notes after the results.", "values": {"band_gap_eV": 4.24, "gap_type": "direct", "valence_top_at": "Γ", "conduction_bottom_at": "Γ", "least_direct_gap_eV": 4.24, "band_gap_with_spin_orbit_eV": 4.18, "least_direct_gap_with_spin_orbit_eV": 4.18}, "structure": {"cell": {"a": 7.435, "b": 5.285, "c": 11.062, "beta": 109.11}, "sites": [["Ca", "4e", 0.1542, 0.0812, 0.3137], ["Ca", "4e", 0.3406, 0.5103, 0.1292], ["W", "2a", 0, 0, 0], ["W", "2b", 0.5, 0, 0], ["O", "4e", 0.0055, 0.229, 0.6126], ["O", "4e", 0.1139, 0.7033, 0.6457], ["O", "4e", 0.2511, 0.1277, 0.0003], ["O", "4e", 0.3929, 0.6926, 0.9276], ["O", "4e", 0.4438, 0.1538, 0.8332]], "relaxed_in": "r²SCAN", "starting_structure": "a calculated one from the Materials Project"}, "ground_state": {"method": "r²SCAN", "program": "dft", "energy_above_hull_meV_per_atom": 41, "band_gap_eV": 3.22, "band_gap_with_spin_orbit_eV": 3.16, "magnetic_order": "none"}, "notes_on_the_results": {"notes": ["The remaining notes are on the crystal's structure and ground state.", "Learned potentials relaxed some other structures of this formula and put them higher, and DFT didn't calculate them, so one may still be lower."], "on_the_method": {"known_error": "In our tests on 35 oxides of early transition metals to which it gave over 4 eV, HSE06's gap was always wider than the measured one, mostly an edge of absorption, by 1.0 eV on average."}}, "run_times": {"this_property": ["HSE06 single point with band energies (32 atoms, 12 k-points, bands at 8 k-points): 22 s on 16 vCPUs (AMD EPYC 9R05).", "HSE06 single point (32 atoms, 12 k-points): 39 s on 16 vCPUs (Intel Xeon).", "HSE06+SOC single point (32 atoms, 12 k-points): 89 s on 32 vCPUs (AMD EPYC).", "Together these used 64 vCPU-minutes."]}}